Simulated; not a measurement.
{"material": "amorphous Al₆₇Si₃₃ oxide", "family": "silicate glasses and oxynitrides", "design": {"base": "Al", "second": "Si", "second_percent": 33, "third": null, "third_percent": 0, "fourth": null, "fourth_percent": 0, "nitrogen": 0}, "nominal_atomic_percent": {"Al": 25.14, "O": 62.48, "Si": 12.38}, "method": "One cell of this glass, which learned potentials quenched from the melt and DFT then relaxed. One cell's values scatter about the glass's. Springs kept the hot anions from pairing. So fast a quench leaves more disorder than a real glass has, and the composition may really crystallise or unmix. VASP then calculated the cells in r²SCAN+rVV10 at one k-point, without spin. A cell counts as relaxed if no force is over 0.15 eV/Å. A learned potential proposes how the ions follow a strain or a field, and directions in which it slides are pinned. That can leave one cell's modulus a fifth too high. The moduli are Voigt's averages, an upper bound. Neighbours are counted within 1.32 times the cation's usual distance to its three nearest anions, and their means are over the cations. The mean bond length averages each kind of bond's median. The formation energy is from the elements' crystals and molecules, whose runs had their own cutoff and k-meshes, with no correction. The electrons' responses are plain r²SCAN's. The spectrum is of independent electrons on a finer mesh, with the empty bands raised by HSE06's shift. Tauc's line is fitted where α is 30,000 to 200,000 per cm, and no gap is given where it ends well below the cells' lowest transitions. The index is at 633 nm, from ε∞ in a finite field, with that spectrum's dispersion.", "check_against_measurements": {"summary": "Against measurements on dense films and bulk glasses of oxides and oxynitrides, this method's mean error, and its root-mean-square error in a change, were: density 1% low and 5% (45 cases); Young's modulus 18% low and 21% (29 cases); index 1% high and 3% (34 cases); dielectric constant κ 3% low and 37% (76 cases); Tauc gap 13% low and 23% (31 cases, and 1 with no value). Over amorphous materials of all sorts, they were 1% high and 2% for 50 bond lengths, and 1% high and 13% for 53 coordination numbers. No formation energy or thermal conductivity was compared.", "properties": {"density": {"bar": "met", "least_change_taken_as_resolved": "12%"}, "Young's modulus": {"bar": "missed, with an error in a change of 21% (23% among films), against a bar of 11% and 64% for predicting no change", "least_change_taken_as_resolved": "26%"}, "refractive index": {"bar": "missed, with an error in a change of 4.1% among films, against a bar of 3.5% and 19% for predicting no change", "least_change_taken_as_resolved": "7%"}, "dielectric constant κ": {"bar": "missed, with an error in a change of 37% (45% among films), against a bar of 15% and 90% for predicting no change", "least_change_taken_as_resolved": "45%"}, "Tauc gap": {"bar": "missed, with an error in a change of 23%, against a bar of 9% and 39% for predicting no change", "least_change_taken_as_resolved": "26%"}, "mean bond length": {"bar": "missed, with an error in a change of 2.7% among films, against a bar of 2% and 22% for predicting no change", "least_change_taken_as_resolved": "4%"}, "mean coordination number": {"bar": "missed, with an error in a change of 13% (15% among films), against a bar of 10% and 69% for predicting no change", "least_change_taken_as_resolved": "17%"}}}, "atoms_in_the_cell": {"Al": 24, "O": 60, "Si": 12}, "density_g_per_cm3": 2.85, "youngs_modulus_gpa": 123.776, "mean_coordination": 4.333, "mean_bond_length_angstrom": 1.751, "formation_energy_ev_per_atom": -3.096, "bulk_modulus_gpa": 83.994, "shear_modulus_gpa": 49.337, "failures": [], "structure_from_the_learned_potential": {"cubic_cell_side_angstrom": 10.43, "positions_angstrom": {"Al": [[2.01, 2.083, 10.166], [9.401, 8.373, 2.673], [0.956, 5.435, 9.699], [5.871, 8.102, 6.831], [1.654, 7.275, 1.18], [4.982, 10.206, 4.376], [10.045, 10.357, 5.83], [8.263, 3.209, 2.152], [2.805, 8.124, 6.178], [0.591, 4.056, 3.63], [3.343, 5.037, 4.208], [1.923, 0.895, 4.0], [9.014, 1.029, 0.664], [0.227, 5.333, 6.648], [4.613, 8.747, 0.729], [6.801, 8.326, 2.116], [1.795, 0.541, 7.236], [8.903, 1.127, 8.061], [4.88, 5.829, 7.837], [8.666, 6.416, 0.38], [7.417, 9.21, 9.632], [2.65, 9.411, 9.255], [3.353, 4.489, 10.405], [8.121, 6.428, 8.211]], "O": [[7.192, 5.35, 0.546], [1.498, 8.982, 0.255], [8.239, 1.374, 2.274], [0.009, 6.394, 0.43], [9.343, 8.919, 6.472], [6.849, 3.887, 2.849], [0.92, 5.979, 8.081], [5.538, 7.172, 1.28], [0.412, 1.146, 0.372], [2.336, 9.233, 7.478], [8.747, 5.111, 9.21], [6.402, 9.339, 8.167], [9.669, 9.665, 1.382], [6.458, 6.604, 7.778], [5.364, 8.82, 3.153], [9.522, 7.529, 4.327], [3.52, 8.872, 4.67], [3.958, 10.349, 1.024], [1.61, 3.794, 9.969], [1.786, 5.417, 3.288], [4.847, 4.159, 7.38], [4.258, 3.68, 3.689], [6.459, 9.312, 0.657], [3.203, 7.947, 2.008], [1.543, 7.214, 5.363], [9.027, 6.354, 6.695], [0.513, 3.596, 6.686], [4.008, 8.45, 9.59], [2.654, 1.944, 6.613], [8.258, 7.321, 1.847], [5.284, 2.071, 1.844], [8.261, 7.65, 9.492], [4.735, 5.619, 9.618], [6.415, 0.776, 4.139], [9.175, 0.678, 4.552], [5.267, 1.458, 7.893], [4.288, 6.458, 4.005], [6.521, 3.393, 9.187], [7.92, 9.324, 3.172], [10.412, 5.287, 4.808], [2.426, 6.006, 0.225], [1.332, 0.027, 5.395], [1.356, 0.029, 2.611], [0.004, 0.688, 7.392], [1.467, 2.658, 4.362], [7.095, 7.844, 5.575], [3.695, 0.832, 3.553], [8.404, 0.276, 9.587], [2.696, 2.166, 1.387], [3.922, 2.99, 9.574], [4.724, 4.596, 1.34], [4.242, 7.235, 6.864], [9.795, 3.794, 2.537], [2.279, 0.722, 9.041], [8.95, 2.789, 8.348], [5.325, 9.868, 6.131], [7.641, 0.807, 6.908], [8.485, 2.843, 0.403], [0.651, 7.579, 2.68], [2.684, 4.568, 5.739]], "Si": [[6.179, 0.304, 7.248], [8.106, 3.582, 9.413], [0.693, 6.654, 4.109], [5.11, 2.987, 8.455], [3.997, 7.895, 3.422], [0.78, 10.166, 1.17], [7.888, 0.471, 3.631], [8.675, 7.687, 5.73], [3.905, 1.229, 1.901], [5.657, 5.741, 0.552], [5.333, 3.529, 2.543], [1.893, 3.192, 5.988]]}}, "structure_relaxed_by_dft": {"cubic_cell_side_angstrom": 10.425, "positions_angstrom": {"Al": [[2.023, 2.089, 10.16], [9.395, 8.365, 2.667], [0.96, 5.435, 9.686], [5.863, 8.093, 6.83], [1.652, 7.274, 1.174], [4.978, 10.203, 4.377], [10.053, 10.351, 5.824], [8.268, 3.208, 2.149], [2.803, 8.124, 6.173], [0.605, 4.052, 3.626], [3.348, 5.037, 4.214], [1.925, 0.901, 3.998], [9.015, 1.031, 0.664], [0.206, 5.318, 6.644], [4.61, 8.747, 0.723], [6.794, 8.322, 2.115], [1.796, 0.543, 7.241], [8.898, 1.127, 8.053], [4.863, 5.824, 7.828], [8.662, 6.412, 0.371], [7.417, 9.209, 9.628], [2.64, 9.4, 9.244], [3.349, 4.487, 10.408], [8.109, 6.424, 8.2]], "O": [[7.186, 5.351, 0.545], [1.496, 8.976, 0.254], [8.237, 1.376, 2.273], [0.007, 6.391, 0.421], [9.357, 8.907, 6.459], [6.86, 3.891, 2.852], [0.927, 5.973, 8.064], [5.53, 7.173, 1.281], [0.414, 1.152, 0.376], [2.329, 9.227, 7.474], [8.732, 5.113, 9.205], [6.405, 9.324, 8.162], [9.662, 9.665, 1.38], [6.445, 6.591, 7.768], [5.36, 8.823, 3.147], [9.515, 7.516, 4.315], [3.519, 8.873, 4.668], [3.962, 10.343, 1.038], [1.608, 3.796, 9.956], [1.796, 5.415, 3.283], [4.829, 4.149, 7.382], [4.271, 3.681, 3.706], [6.454, 9.307, 0.653], [3.197, 7.944, 2.004], [1.547, 7.229, 5.348], [9.022, 6.348, 6.688], [0.505, 3.587, 6.683], [4.004, 8.448, 9.579], [2.661, 1.95, 6.634], [8.249, 7.319, 1.836], [5.289, 2.075, 1.841], [8.252, 7.647, 9.481], [4.728, 5.612, 9.614], [6.411, 0.776, 4.141], [9.177, 0.681, 4.555], [5.26, 1.447, 7.905], [4.292, 6.456, 3.996], [6.51, 3.389, 9.189], [7.918, 9.319, 3.167], [10.416, 5.281, 4.804], [2.424, 6.003, 0.224], [1.343, 0.038, 5.399], [1.355, 0.029, 2.616], [0.004, 0.679, 7.392], [1.481, 2.659, 4.366], [7.089, 7.85, 5.574], [3.695, 0.841, 3.558], [8.404, 0.275, 9.582], [2.694, 2.174, 1.394], [3.91, 2.978, 9.585], [4.723, 4.593, 1.347], [4.234, 7.232, 6.857], [9.806, 3.778, 2.532], [2.276, 0.716, 9.045], [8.937, 2.789, 8.335], [5.314, 9.861, 6.131], [7.634, 0.801, 6.906], [8.479, 2.842, 0.401], [0.647, 7.571, 2.666], [2.681, 4.576, 5.743]], "Si": [[6.171, 0.298, 7.25], [8.095, 3.581, 9.406], [0.696, 6.655, 4.102], [5.097, 2.979, 8.461], [3.992, 7.896, 3.417], [0.781, 10.164, 1.171], [7.887, 0.472, 3.633], [8.671, 7.681, 5.719], [3.905, 1.235, 1.906], [5.649, 5.74, 0.553], [5.34, 3.532, 2.552], [1.897, 3.192, 5.998]]}}, "run_times": ["melt and quench on the learned potential PET-MAD-S 1.6, 4 runs (96 to 101 atoms): 2,805 to 3,543 s each on 4 vCPUs (Intel Xeon).", "r²SCAN+rVV10 relaxation in VASP, 6 runs (96 to 104 atoms): 166 to 323 s each on 16 vCPUs (AMD EPYC, Intel Xeon).", "r²SCAN response to a field in VASP, 4 runs (96 to 104 atoms): 669 to 957 s each on 16 vCPUs (AMD EPYC, Intel Xeon).", "r²SCAN+rVV10 force constants in VASP, 4 runs (96 to 104 atoms): 346 to 507 s each on 16 vCPUs (AMD EPYC).", "r²SCAN+rVV10 elastic constants in VASP, 6 runs (96 to 104 atoms): 519 to 802 s each on 16 vCPUs (AMD EPYC, Intel Xeon).", "HSE06 levels in VASP, 4 runs (96 to 104 atoms): 107 to 150 s each on 16 vCPUs (AMD EPYC, Intel Xeon).", "r²SCAN optical spectrum in VASP, 4 runs (96 to 104 atoms): 304 to 625 s each on 16 vCPUs (AMD EPYC, Intel Xeon).", "r²SCAN response to a field in VASP (again, by damped steps, as the Born charges had missed their sum rule) (101 atoms): 939 s on 16 vCPUs (Intel Xeon).", "melt and quench on the learned potential PET-MAD-S 1.6 (with VASP's single points, to correct its pressure), 2 runs (104 atoms): 7,001 to 7,084 s each on 4 vCPUs (AMD EPYC)."]}